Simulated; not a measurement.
{"formula": "BaC2", "space_group": "I4/mmm", "property": "relaxed structure and ground state", "method": {"name": "optB88-vdW", "program": "VASP 6.6.1", "in_general": "The crystal is relaxed with density functional theory in VASP, a plane-wave PAW code, using optB88-vdW, a nonlocal van der Waals functional, with spin. DFT starts from a learned potential's guess (PET-MAD or PET-OMat) where that lies near the starting structure, and from the starting structure too where the guess goes far. A few collinear magnetic orders are tried wherever a moment survives, and the relaxation keeps the starting symmetry unless such an order lowers it. All this is at 0 K, for perfectly ordered crystals, without zero-point energy, spin–orbit coupling or a Hubbard U. VASP gives the energies, forces and stresses, and our own optimiser moves the atoms and the cell, with the stress corrected for the finite cutoff."}, "values": {"volume_Å3_per_atom": 22.75, "density_g_per_cm3": 3.93, "formation_energy_eV_per_atom": -0.088, "band_gap_eV": 1.61, "least_direct_gap_eV": 2.32, "magnetic_order": "none"}, "structure": {"cell": {"a": 4.35, "c": 7.213}, "sites": [["Ba", "2a", 0, 0, 0], ["C", "4e", 0, 0, 0.4127]], "relaxed_in": "optB88-vdW", "starting_structure": "a calculated one from the Materials Project", "before_relaxation": {"space_group": "I4/mmm", "cell": {"a": 4.407, "c": 7.269}, "sites": [["Ba", "2a", 0, 0, 0], ["C", "4e", 0, 0, 0.413]]}}, "notes_on_the_results": {"notes": ["Relaxed BaC₂: space group I4/mmm, 3 atoms in the primitive cell, 22.75 Å³ per atom, 3.93 g/cm³", "Neighbours: Ba has 10 C (2 at 2.98 and 8 at 3.14 Å). C has 1 C at 1.26 Å and 5 Ba (1 at 2.98 and 4 at 3.14 Å).", "Formation energy: −0.088 eV per atom, from bcc Ba (space group Im-3m) and graphite (space group P6_3/mmc).", "Magnetism: no moments survive from a start with parallel spins.", "Band gap (optB88-vdW): 1.61 eV, indirect, from a point near k = (0.33, 0, 0.58) to the zone-boundary point k = (0.5, 0.5, 0). The least direct gap is 2.32 eV, at a point near k = (0.53, 0.47, 0). Here k is in the reciprocal axes of the conventional cell."]}, "run_times": {"this_calculation": ["VASP, optB88-vdW single point, 2 runs (3 atoms): 28 s (7×7×7 k-mesh) and 32 s (75 k-points, spin-polarised, light settings) on 16 vCPUs.", "The learned potential PET-OMat, finite-difference Hessian to precondition DFT's relaxation (3 atoms): 12 s on 4 vCPUs (AMD EPYC).", "VASP, optB88-vdW relaxation (3 atoms, 75 k-points, 4 steps): 39 s on 16 vCPUs (Intel Xeon).", "VASP, optB88-vdW single point with band energies (3 atoms, 128 k-points, bands at 139 k-points): 45 s on 16 vCPUs (Intel Xeon).", "Together these used 39 vCPU-minutes."]}}